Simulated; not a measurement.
{"material": "Ti₃Cu₄ on Ga₂AsP(001)", "family": "metallic compounds on III–V and II–VI semiconductors", "design": {"semiconductor": "Ga2AsP", "face": "(001)", "contact": "Ti3Cu4"}, "name": "Ti₃Cu₄ on Ga₂AsP(001)", "semiconductor": "Ga2AsP", "semiconductor_face": "(001)", "contact": "Ti3Cu4", "contact_structure": "relaxed from COD 1525233", "contact_space_group": "I4/mmm", "spin": "none, so any magnetic order is left out", "terminating_element": null, "segregated_element": null, "method": "Periodic cells of alternating semiconductor and contact, each with two interfaces and its own orientation of the contact, which takes the strain. The learned potential PET-MAD chose each cell's endings and arrangement. Our DFT code then relaxed all but the semiconductor's middle in r²SCAN (PAW, 480 eV). A barrier joins r²SCAN's Fermi level to the bulk's HSE06 band edges through the electrostatic potential in that middle, with spin–orbit coupling in the valence edge. It and the interface energy are means of the cell's two interfaces. The interface energy is against the bulk semiconductor and the strained contact, whose strain energy is the learned potential's, at the chemical potentials given, which are in the middle of any range that is left free, and against the pure element for any added atoms. That with no reservoir has each cell at the potentials that favour it least, of those that the two crystals allow with the difference between the two mixed elements held as given. A relaxation has settled once its forces are under 0.12 eV/Å and the next step promises under 0.03 eV, or once they are under 0.35 eV/Å and two steps have gained under 0.03 eV.", "check_against_measurements": {"summary": "This method failed its comparison with measurements on such contacts. Against 47 published barriers of cleanly laid contacts on III–V crystals, nearly all pure metals and two on an antimony-covered face, it was 0.30 eV off (root mean square), and 0.19 eV too low on average. The difference between two contacts on one crystal was 0.22 eV off, which is worse than the 0.17 eV of predicting none, though the difference between two semiconductors under one metal did beat that. These compounds, the ordered alloys and interface energies are unchecked. So these values are this method's, and aren't known to be a real contact's.", "properties": {}}, "notes": ["arsenic's chemical potential is against its layers as r²SCAN relaxed them, which lie much further apart than in grey arsenic", "every interface is clean and at 0 K; the search lets the outer 3 to 4 Å of each crystal mix, which for a reactive metal can take up most or all of the contact, as that may be only 11 Å thick", "the search is short and can miss the lowest arrangement, and the barriers have no image lowering or band bending", "the k-mesh is shifted to leave out the zone's centre, so states at a band's very edge aren't sampled; a negative barrier means that the Fermi level lies in the band, and its size is rough", "VASP supplied the band edges' small steps from the k-mesh to the true extrema, and the spin–orbit shift", "the two mixed elements' chemical potentials differ as the energies of formation of GaAs and GaP do, or as nearly as the contact allows", "Ga₂AsP is an ordered crystal, which stands for the alloy with equal parts"], "caution": "Some of these results are doubtful; see the notes after them.", "electron_barrier_eV": 0.83, "hole_barrier_eV": 0.98, "hse06_band_gap_eV": 1.81, "interface_energy_J_per_m2": -0.31, "interface_energy_with_no_reservoir_J_per_m2": 0.31, "values_are": "means over the cells", "cells_without_a_result": 0, "barrier_standard_error_eV": 0.14, "barrier_standard_error_is": "from the 0.14 eV by which such a contact's cells usually scatter", "chemical_potentials_against_the_elements_eV": {"Ga": -0.44, "As": -0.44, "P": -0.59, "Ti": -0.16, "Cu": -0.12}, "cells": [{"contact_face": "(001)", "contact_strains_percent": [-0.3, -0.3], "area_angstrom2": 77.2, "formula": "As25Cu32Ga45P27Ti42", "electron_barrier_eV": 0.83, "hole_barrier_eV": 0.98, "interface_energy_J_per_m2": -0.31, "k_mesh": [4, 4, 1], "largest_force_eV_per_angstrom": 0.052, "relaxation_settled": true, "thickest_mixed_layer_angstrom": 1.1, "contact_atoms": 74, "contact_atoms_over_3.6_angstrom_from_the_semiconductors": 45, "structure_from_the_learned_potential": {"lattice_angstrom": [[-7.861, 3.931, 0.0], [-3.93, -7.861, 0.0], [3.255, -1.719, 40.061]], "species": ["Cu", "Cu", "Cu", "Cu", "Cu", "Cu", "Cu", "Cu", "Ti", "Ti", "Ti", "Ti", "Ti", "Ti", "Ti", "Ti", "Ti", "Ti", "Ti", "Ti", "Ti", "Ti", "Ti", "Ti", "P", "P", "P", "P", "P", "P", "Ti", "Ga", "Ga", "Ga", "Ga", "Ga", "As", "As", "As", "As", "As", "Ga", "Ga", "Ga", "Ga", "Ga", "P", "P", "P", "P", "P", "Ga", "Ga", "Ga", "Ga", "Ga", "As", "As", "As", "As", "As", "Ga", "Ga", "Ga", "Ga", "Ga", "P", "P", "P", "P", "P", "Ga", "Ga", "Ga", "Ga", "Ga", "As", "As", "As", "As", "As", "Ga", "Ga", "Ga", "Ga", "Ga", "P", "P", "P", "P", "P", "Ga", "Ga", "Ga", "Ga", "Ga", "As", "As", "As", "As", "As", "Ga", "Ga", "Ga", "Ga", "Ga", "P", "P", "P", "P", "P", "Ga", "Ga", "Ga", "Ga", "Ga", "As", "Ti", "As", "As", "As", "As", "P", "Ti", "Ti", "Ti", "Ti", "Ti", "Ti", "Ti", "Ti", "Ti", "Ti", "Ti", "Ti", "Ti", "Ti", "Ti", "Ti", "Cu", "Cu", "Cu", "Cu", "Cu", "Cu", "Cu", "Cu", "Cu", "Cu", "Cu", "Cu", "Cu", "Cu", "Cu", "Cu", "Ti", "Ti", "Ti", "Ti", "Ti", "Ti", "Ti", "Ti", "Cu", "Cu", "Cu", "Cu", "Cu", "Cu", "Cu", "Cu"], "cartesian_positions_angstrom": [[-6.357, -4.321, -17.222], [-3.496, -3.439, -17.188], [-1.53, 0.459, -17.187], [-7.415, -1.392, -17.16], [-4.458, -0.34, -17.168], [-8.432, 1.512, -17.155], [-10.299, -2.473, -17.152], [-5.426, 2.535, -17.141], [-4.461, -5.395, -15.839], [-5.435, -2.38, -15.796], [-2.518, -1.464, -15.763], [-3.412, 1.6, -15.757], [-6.449, 0.572, -15.716], [-9.391, -0.47, -15.707], [-8.327, -3.398, -15.706], [-7.426, 3.464, -15.689], [-4.405, -0.339, -14.156], [-7.407, -1.426, -14.1], [-3.573, -3.481, -14.084], [-10.409, -2.402, -14.032], [-1.502, 0.527, -14.026], [-5.433, 2.504, -13.955], [-8.427, 1.481, -13.945], [-6.238, -4.248, -13.846], [-2.664, -1.532, -13.164], [-3.382, 1.625, -13.175], [-8.388, -3.348, -13.137], [-7.409, 3.5, -13.016], [-9.48, -0.481, -12.992], [-6.31, 0.382, -12.928], [-5.119, -1.895, -12.103], [-4.317, -4.34, -11.584], [-7.884, -0.075, -11.17], [-3.157, 0.057, -11.176], [-7.124, -3.956, -11.13], [-0.652, -0.008, -10.93], [-3.955, -2.088, -9.851], [-7.783, -2.026, -9.747], [-7.819, -5.882, -9.769], [-3.941, -5.874, -9.726], [-7.899, 1.902, -9.744], [-5.878, 1.978, -8.341], [-9.806, -1.974, -8.328], [-1.989, -2.026, -8.309], [-5.914, -5.866, -8.265], [-5.846, -1.929, -8.27], [-9.828, -3.931, -6.984], [-1.972, -3.962, -6.958], [-5.892, -3.906, -6.939], [-5.881, 0.032, -6.964], [-1.977, -0.024, -6.984], [-7.861, -3.931, -5.61], [-7.861, 0.0, -5.61], [-3.93, -3.931, -5.61], [-3.93, 0.0, -5.61], [0.0, 0.0, -5.61], [-7.861, -1.965, -4.171], [-7.861, 1.965, -4.171], [-3.93, -1.965, -4.171], [-3.93, 1.965, -4.171], [-3.93, -5.896, -4.171], [-9.826, -1.965, -2.731], [-1.965, -1.965, -2.731], [-5.896, -1.965, -2.731], [-5.896, 1.965, -2.731], [-5.896, -5.896, -2.731], [-9.826, -3.931, -1.39], [-1.965, -3.931, -1.39], [-5.896, -3.931, -1.39], [-5.896, 0.0, -1.39], [-1.965, 0.0, -1.39], [-7.861, -3.931, -0.048], [-7.861, 0.0, -0.048], [-3.93, -3.931, -0.048], [-3.93, 0.0, -0.048], [0.0, 0.0, -0.048], [-7.861, -1.965, 1.39], [-7.861, 1.965, 1.39], [-3.93, -1.965, 1.39], [-3.93, 1.965, 1.39], [-3.93, -5.896, 1.39], [-9.826, -1.965, 2.83], [-1.965, -1.965, 2.83], [-5.896, -1.965, 2.83], [-5.896, 1.965, 2.83], [-5.896, -5.896, 2.83], [-9.826, -3.931, 4.172], [-1.965, -3.931, 4.172], [-5.896, -3.931, 4.172], [-5.896, 0.0, 4.172], [-1.965, 0.0, 4.172], [-7.861, -3.931, 5.513], [-7.861, 0.0, 5.513], [-3.93, -3.931, 5.513], [-3.93, 0.0, 5.513], [0.0, 0.0, 5.513], [-7.873, -1.964, 6.952], [-7.888, 1.95, 6.978], [-3.951, -1.982, 6.966], [-3.896, 1.971, 6.92], [-3.897, -5.877, 6.984], [-5.85, 1.95, 8.32], [-5.882, -5.848, 8.377], [-5.927, -1.939, 8.389], [-9.786, -1.944, 8.443], [-2.019, -1.996, 8.438], [-1.958, 0.05, 9.686], [-9.857, -3.966, 9.686], [-5.839, 0.013, 9.723], [-6.076, -3.887, 9.786], [-9.828, -0.053, 9.887], [-7.782, 0.836, 10.769], [-7.888, 3.273, 10.817], [-3.865, 0.029, 11.035], [-8.051, -4.194, 11.149], [-4.234, -3.938, 11.156], [-3.408, -1.817, 12.59], [-2.206, -4.203, 12.638], [-4.101, 1.778, 12.82], [-8.979, -2.847, 13.08], [-7.369, 0.571, 13.216], [-0.278, -0.189, 13.256], [-4.845, -4.956, 13.411], [-6.091, 2.68, 14.202], [-2.216, 0.887, 14.313], [-5.13, -0.357, 14.319], [-6.952, -4.035, 14.341], [-1.429, -2.151, 14.439], [-3.098, -6.09, 14.519], [-4.183, -3.026, 14.649], [-7.989, -1.267, 14.673], [-0.217, -0.22, 16.041], [-4.161, 1.766, 16.078], [-7.106, 0.811, 16.093], [-9.024, -3.268, 16.121], [-5.111, -5.11, 16.148], [-2.167, -4.114, 16.239], [-3.209, -1.057, 16.284], [-6.094, -2.156, 16.321], [-3.108, -6.137, 17.56], [-6.139, 2.69, 17.571], [-1.228, -2.098, 17.583], [-2.136, 0.867, 17.598], [-8.104, -1.23, 17.608], [-7.055, -4.2, 17.611], [-5.221, -0.117, 17.643], [-4.104, -3.11, 17.647], [-3.207, -1.09, 18.89], [-0.202, -0.174, 18.827], [-5.041, -5.082, 18.873], [-2.161, -4.102, 18.887], [-7.205, 0.764, 18.854], [-4.143, 1.752, 18.848], [-9.029, -3.231, 18.843], [-6.113, -2.182, 18.915], [-4.131, -3.11, 20.281], [-1.226, -2.1, 20.24], [-2.16, 0.821, 20.255], [-3.111, -6.088, 20.222], [-8.101, -1.222, 20.251], [-5.184, -0.183, 20.271], [-6.133, 2.707, 20.222], [-7.064, -4.169, 20.257], [-3.189, -1.118, 21.638], [-0.179, -0.142, 21.615], [-5.069, -5.109, 21.628], [-2.15, -4.057, 21.613], [-7.18, 0.757, 21.61], [-4.152, 1.745, 21.64], [-9.042, -3.239, 21.601], [-6.133, -2.185, 21.637]]}, "structure_relaxed_in_r2scan": {"lattice_angstrom": [[-7.861, 3.931, 0.0], [-3.93, -7.861, 0.0], [3.275, -1.678, 40.055]], "species": ["Cu", "Cu", "Cu", "Cu", "Cu", "Cu", "Cu", "Cu", "Ti", "Ti", "Ti", "Ti", "Ti", "Ti", "Ti", "Ti", "Ti", "Ti", "Ti", "Ti", "Ti", "Ti", "Ti", "Ti", "P", "P", "P", "P", "P", "P", "Ti", "Ga", "Ga", "Ga", "Ga", "Ga", "As", "As", "As", "As", "As", "Ga", "Ga", "Ga", "Ga", "Ga", "P", "P", "P", "P", "P", "Ga", "Ga", "Ga", "Ga", "Ga", "As", "As", "As", "As", "As", "Ga", "Ga", "Ga", "Ga", "Ga", "P", "P", "P", "P", "P", "Ga", "Ga", "Ga", "Ga", "Ga", "As", "As", "As", "As", "As", "Ga", "Ga", "Ga", "Ga", "Ga", "P", "P", "P", "P", "P", "Ga", "Ga", "Ga", "Ga", "Ga", "As", "As", "As", "As", "As", "Ga", "Ga", "Ga", "Ga", "Ga", "P", "P", "P", "P", "P", "Ga", "Ga", "Ga", "Ga", "Ga", "As", "Ti", "As", "As", "As", "As", "P", "Ti", "Ti", "Ti", "Ti", "Ti", "Ti", "Ti", "Ti", "Ti", "Ti", "Ti", "Ti", "Ti", "Ti", "Ti", "Ti", "Cu", "Cu", "Cu", "Cu", "Cu", "Cu", "Cu", "Cu", "Cu", "Cu", "Cu", "Cu", "Cu", "Cu", "Cu", "Cu", "Ti", "Ti", "Ti", "Ti", "Ti", "Ti", "Ti", "Ti", "Cu", "Cu", "Cu", "Cu", "Cu", "Cu", "Cu", "Cu"], "cartesian_positions_angstrom": [[-6.394, -4.372, -17.195], [-3.475, -3.452, -17.164], [-1.522, 0.451, -17.162], [-7.416, -1.434, -17.124], [-4.459, -0.401, -17.134], [-8.415, 1.49, -17.133], [-10.314, -2.477, -17.136], [-5.432, 2.489, -17.129], [-4.463, -5.419, -15.831], [-5.434, -2.428, -15.785], [-2.499, -1.48, -15.722], [-3.424, 1.554, -15.716], [-6.456, 0.542, -15.68], [-9.383, -0.49, -15.679], [-8.357, -3.441, -15.695], [-7.418, 3.437, -15.664], [-4.417, -0.395, -14.15], [-7.394, -1.456, -14.076], [-3.593, -3.521, -14.088], [-10.411, -2.427, -13.993], [-1.48, 0.519, -13.984], [-5.443, 2.466, -13.9], [-8.422, 1.472, -13.912], [-6.232, -4.304, -13.899], [-2.673, -1.585, -13.107], [-3.381, 1.588, -13.147], [-8.366, -3.369, -13.123], [-7.414, 3.474, -12.958], [-9.496, -0.485, -12.955], [-6.296, 0.332, -12.875], [-5.12, -1.915, -12.052], [-4.369, -4.401, -11.653], [-7.94, -0.054, -11.165], [-3.115, 0.089, -11.166], [-7.118, -3.912, -11.113], [-0.649, -0.034, -10.899], [-3.942, -2.04, -9.824], [-7.78, -1.992, -9.725], [-7.818, -5.848, -9.774], [-3.935, -5.868, -9.752], [-7.9, 1.892, -9.698], [-5.868, 1.991, -8.335], [-9.812, -1.964, -8.335], [-1.999, -2.018, -8.282], [-5.9, -5.849, -8.273], [-5.838, -1.893, -8.266], [-9.829, -3.918, -6.976], [-1.974, -3.961, -6.944], [-5.887, -3.89, -6.936], [-5.88, 0.051, -6.943], [-1.974, -0.004, -6.969], [-7.861, -3.931, -5.61], [-7.861, 0.0, -5.61], [-3.93, -3.931, -5.61], [-3.93, 0.0, -5.61], [0.0, 0.0, -5.61], [-7.861, -1.965, -4.171], [-7.861, 1.965, -4.171], [-3.93, -1.965, -4.171], [-3.93, 1.965, -4.171], [-3.93, -5.896, -4.171], [-9.826, -1.965, -2.731], [-1.965, -1.965, -2.731], [-5.896, -1.965, -2.731], [-5.896, 1.965, -2.731], [-5.896, -5.896, -2.731], [-9.826, -3.931, -1.39], [-1.965, -3.931, -1.39], [-5.896, -3.931, -1.39], [-5.896, 0.0, -1.39], [-1.965, 0.0, -1.39], [-7.861, -3.931, -0.048], [-7.861, 0.0, -0.048], [-3.93, -3.931, -0.048], [-3.93, 0.0, -0.048], [0.0, 0.0, -0.048], [-7.861, -1.965, 1.39], [-7.861, 1.965, 1.39], [-3.93, -1.965, 1.39], [-3.93, 1.965, 1.39], [-3.93, -5.896, 1.39], [-9.826, -1.965, 2.83], [-1.965, -1.965, 2.83], [-5.896, -1.965, 2.83], [-5.896, 1.965, 2.83], [-5.896, -5.896, 2.83], [-9.826, -3.931, 4.172], [-1.965, -3.931, 4.172], [-5.896, -3.931, 4.172], [-5.896, 0.0, 4.172], [-1.965, 0.0, 4.172], [-7.861, -3.931, 5.513], [-7.861, 0.0, 5.513], [-3.93, -3.931, 5.513], [-3.93, 0.0, 5.513], [0.0, 0.0, 5.513], [-7.888, -1.962, 6.94], [-7.903, 1.949, 6.97], [-3.969, -1.985, 6.964], [-3.907, 1.971, 6.91], [-3.907, -5.882, 6.974], [-5.863, 1.932, 8.317], [-5.9, -5.861, 8.37], [-5.954, -1.941, 8.388], [-9.801, -1.961, 8.444], [-2.037, -2.013, 8.446], [-2.004, 0.048, 9.679], [-9.868, -3.99, 9.676], [-5.86, 0.005, 9.722], [-6.107, -3.899, 9.763], [-9.844, -0.072, 9.868], [-7.812, 0.83, 10.778], [-7.924, 3.29, 10.805], [-3.895, 0.01, 11.068], [-8.065, -4.176, 11.169], [-4.24, -3.938, 11.1], [-3.402, -1.875, 12.548], [-2.282, -4.242, 12.614], [-4.081, 1.783, 12.83], [-8.959, -2.782, 13.023], [-7.298, 0.608, 13.216], [-0.275, -0.206, 13.228], [-4.839, -4.936, 13.382], [-6.082, 2.719, 14.213], [-2.171, 0.89, 14.338], [-5.095, -0.376, 14.311], [-6.936, -3.987, 14.344], [-1.398, -2.147, 14.476], [-3.098, -6.09, 14.543], [-4.127, -3.012, 14.673], [-7.992, -1.225, 14.662], [-0.188, -0.208, 16.084], [-4.14, 1.788, 16.067], [-7.056, 0.827, 16.102], [-9.002, -3.244, 16.13], [-5.116, -5.095, 16.161], [-2.149, -4.112, 16.232], [-3.173, -1.048, 16.272], [-6.075, -2.132, 16.292], [-3.117, -6.116, 17.568], [-6.103, 2.72, 17.593], [-1.187, -2.115, 17.592], [-2.131, 0.862, 17.612], [-8.072, -1.194, 17.603], [-7.051, -4.159, 17.617], [-5.164, -0.115, 17.644], [-4.099, -3.116, 17.641], [-3.168, -1.121, 18.9], [-0.186, -0.17, 18.842], [-5.049, -5.075, 18.876], [-2.151, -4.106, 18.891], [-7.148, 0.779, 18.86], [-4.12, 1.778, 18.86], [-9.028, -3.177, 18.855], [-6.09, -2.155, 18.912], [-4.117, -3.111, 20.289], [-1.196, -2.112, 20.254], [-2.144, 0.821, 20.265], [-3.118, -6.077, 20.235], [-8.07, -1.194, 20.256], [-5.146, -0.173, 20.277], [-6.112, 2.729, 20.238], [-7.048, -4.139, 20.261], [-3.167, -1.137, 21.663], [-0.174, -0.158, 21.64], [-5.076, -5.09, 21.654], [-2.143, -4.07, 21.632], [-7.135, 0.775, 21.643], [-4.13, 1.771, 21.659], [-9.03, -3.191, 21.608], [-6.1, -2.163, 21.662]]}}], "notes_on_the_results": {"notes": ["in cell 1 the two interfaces together are rich in the semiconductor's anions, as the search could choose among a face's endings and add atoms; a real contact with fewer to draw on could have another barrier", "a negative interface energy may mean that the two crystals gain by reacting, or may come from where a free chemical potential was put in its range. The barrier is that of the arrangements found, and another search could give a different one", "the search could add or remove atoms at the chemical potentials given, as if from a reservoir, and the interface energy includes what that gained; had the two crystals been their only source, with pure elements left over or the alloy's proportions shifted, the same cells would give 0.31 J/m², or less if those elements reacted in turn", "along (001) this ordered alloy is a stack of pure planes, and the search tried only three of each face's four endings, so which parent compound's layer meets the contact, and a surplus of up to a plane, may come from that limit or from only a slight preference"]}, "run_times": ["structure search with the learned potential PET-MAD, 2 runs (171 to 232 atoms): 1,026 to 1,182 s each on 16 vCPUs (AMD EPYC).", "r²SCAN relaxation in our DFT code (171 atoms): 388 s on 16 vCPUs (AMD EPYC).", "r²SCAN single point in our DFT code (171 atoms): 1,208 s on 60 vCPUs (Intel Xeon)."]}